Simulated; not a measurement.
{"formula": "Zr6NbIr5", "space_group": "Cmmm", "property": "orbital make-up of the electronic states", "method": {"name": "r²SCAN, with Löwdin's projections of the states", "program": "our DFT code", "known_error": "In our tests on 61 crystals, our DFT code and VASP agreed within 0.05 eV on a centre and 1 point on a share nine times in ten, but another choice of orbitals often changes a share by 10 to 60% of itself, and typically moves a centre by 0.1 eV, or by 0.3 for an early metal's d and 0.7 for a metal's p."}, "notes": ["Our DFT code projects the states on free atoms' orbitals, made orthogonal by Löwdin's method, and our own script averages over energy, so counts and shares are approximate.", "A shell's centre is the mean energy of the middle 80% of its filled states, over all its element's atoms, and its marks are the means around their 10% and 90% points. Its count includes its share of the bonds, so a formally empty shell has one too.", "Energies are from the Fermi level, and states are counted down to −12 eV, or −17 for Zr 4d and Nb 4d. A shell may have gaps between its marks, so its centre is a mean and needn't be a level. Weight in a distant band can pull a mark far out, and the centre too.", "Densities of states are of both spins, and are converged to about 5%, except beside narrow peaks and in dips. Those at the Fermi level are averaged over about 0.1 eV, so beside a steep edge they take in its tail.", "The rest of the states lies in shells that aren't named, such as most elements' outer s, or in no orbital, as between the atoms. Most metals' empty p shells aren't projected on, so their neighbours' counts and shares take in part of that weight.", "These states are calculated without spin–orbit coupling, which would split Ir 5d."], "values": {"filled_shells": {"Zr 4d": {"electrons_per_atom": 3.0, "centre_eV": -3.02, "lower_mark_eV": -5.2, "upper_mark_eV": -0.7}, "Nb 4d": {"electrons_per_atom": 4.6, "centre_eV": -1.46, "lower_mark_eV": -4.1, "upper_mark_eV": -0.5}, "Ir 5d": {"electrons_per_atom": 8.0, "centre_eV": -3.42, "lower_mark_eV": -4.8, "upper_mark_eV": -1.7}}, "states_at_the_fermi_level_per_eV_per_atom": 0.5, "mean_states_per_eV_per_atom_in_ranges_from_the_fermi_level": {"−1.5 to 0 eV": 0.68, "−0.3 to 0 eV": 0.49, "0 to 0.3 eV": 0.55, "0 to 1.5 eV": 0.99}, "shares_at_the_fermi_level_percent": {"Ir 5d": 39, "Zr 4d": 38, "Nb 4d": 7, "the rest": 15}, "states_at_the_fermi_level_per_eV_per_atom_of_its_element": {"Zr 4d": 0.39, "Nb 4d": 0.44, "Ir 5d": 0.47}}, "structure": {"cell": {"a": 4.63, "b": 13.898, "c": 6.721}, "sites": [["Zr", "4k", 0, 0, 0.2519], ["Zr", "8n", 0, 0.3328, 0.2505], ["Nb", "2b", 0.5, 0, 0], ["Ir", "2c", 0.5, 0, 0.5], ["Ir", "4i", 0, 0.1682, 0], ["Ir", "4j", 0, 0.1682, 0.5]], "relaxed_in": "r²SCAN", "starting_structure": "a calculated one from the Alexandria database"}, "ground_state": {"method": "r²SCAN", "program": "our DFT code", "energy_above_hull_meV_per_atom": 70, "magnetic_order": "none"}, "notes_on_the_results": {"notes": ["Within 1.5 eV of the Fermi level the density of states, per eV and atom and averaged over about 0.1 eV, is highest (1.33) at +1.45 eV. Within 1.5 eV of the Fermi level it is lowest (0.45) at −0.25 eV."]}, "run_times": {"this_property": ["Our DFT code, r²SCAN single point with density of states (12 atoms, 384 k-points, 2,250-point k-mesh for the density of states): 74 s on 16 vCPUs (Intel Xeon)."]}}